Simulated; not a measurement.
{"formula": "TlSn2Cl5", "space_group": "I4/mcm", "property": "Bader charges", "method": {"name": "r²SCAN+rVV10, with Bader's analysis of the density", "program": "our DFT code", "known_error": "In our tests on over 100 crystals, our DFT code's and VASP's mean charges of an element differed by 0.01 e in the median, and by about 0.3 e at most, in perchlorates, where our DFT code's match a calculation with all the electrons."}, "notes": ["A Bader charge is not an oxidation state: in a salt it's usually smaller, and in an alloy it also counts how the atoms share the space.", "Our own script averages the atoms' charges, and gives any maximum of the density on a bond between two like atoms of a non-metal or metalloid to those atoms.", "The values leave out spin–orbit coupling.", "The remaining notes are on the crystal's structure and ground state.", "Without spin–orbit coupling, the gap in r²SCAN+rVV10 of a halide of Tl or Pb is typically about 10% too narrow."], "structure": {"cell": {"a": 7.959, "c": 13.709}, "sites": [["Tl", "4a", 0, 0, 0.25], ["Sn", "8h", 0.1744, 0.6744, 0], ["Cl", "4c", 0, 0, 0], ["Cl", "16l", 0.1652, 0.6652, 0.3635]], "relaxed_in": "r²SCAN+rVV10", "starting_structure": "a calculated one, made by putting other elements into a structure from the Materials Project or the Crystallography Open Database and relaxing it with the learned potential PET-OMat"}, "values": {"mean_charges_e": {"Tl": 0.78, "Sn": 1.32, "Cl": -0.69}, "mean_basin_volumes_Å3": {"Tl": 29.3, "Sn": 21.6, "Cl": 28.9}}, "ground_state": {"method": "r²SCAN+rVV10", "program": "our DFT code", "energy_above_hull_meV_per_atom": 0, "magnetic_order": "none"}, "run_times": {"this_property": ["Our DFT code, r²SCAN+rVV10 single point with Bader charges (16 atoms, 5×5×5 k-mesh): 64 s on 4 vCPUs (Intel Xeon)."]}}